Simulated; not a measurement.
{"formula": "C12H12F4O8Zn", "space_group": "P-1", "property": "Seebeck coefficient against doping and temperature", "of": {"carriers": "holes"}, "method": {"name": "Boltzmann equation at a constant relaxation time, on HSE06's bands with spin–orbit coupling, as our own script fitted them to its levels and r²SCAN's", "program": "The DFT code and BoltzTraP2 26.3.1", "known_error": "In our only tests with gaps over 1 eV in r²SCAN, on three oxides and TiCoSb, whose gaps reach 2.2 eV, it fell short of all 14 measured coefficients, typically by a third. Our checks add no k-points between the lines that a note describes, so a value can occasionally be off by several times what they show, above all where many bands cross near an edge, as in a supercell."}, "notes": ["Each mass is that of one parabolic band with as many holes and the same conductivity or Seebeck coefficient.", "While one sign of carrier conducts, the coefficient depends on how the relaxation time changes with energy, and not on its length. The second set of values has scattering in proportion to the density of states, which in doped crystals missed measurements by more, nearly always falling short, and sometimes had the wrong sign.", "The highest power factor is sought among the dopings of 10¹⁷ to 10²¹ per cm³ that give the coefficient the carriers' own sign, and leave the Fermi level within 0.5 eV of the gap.", "Doping only moves the Fermi level in the static crystal's bands, which is crude at 10²¹ per cm³. Phonon drag and polarons are left out, and whether the crystal can be so doped or so heated isn't calculated.", "The remaining notes are on the crystal's structure and ground state.", "The gap in r²SCAN+rVV10 is typically 20 to 30% too narrow, by our tests."], "caution": "Some of these results are doubtful; see the notes after them.", "values": {"net_doping_per_cm3": [1e+18, 1e+19, 1e+20, 1e+21], "seebeck_coefficient_microvolt_per_K": {"300 K": [730, 532, 332, 122], "600 K": [742, 543, 344, 132], "900 K": [766, 568, 369, 166]}, "seebeck_coefficient_with_scattering_by_density_of_states_microvolt_per_K": {"300 K": [733, 534, 335, 124], "600 K": [746, 548, 348, 138], "900 K": [802, 604, 406, 216]}, "seebeck_coefficient_by_axis_microvolt_per_K": {"best conducting": {"300 K": [732, 534, 334, 122], "600 K": [740, 542, 342, 129], "900 K": [750, 552, 352, 143]}, "second": {"300 K": [716, 518, 318, 116], "600 K": [747, 548, 349, 143], "900 K": [834, 636, 439, 257]}, "third": {"300 K": [745, 547, 348, 146], "600 K": [760, 562, 362, 153], "900 K": [801, 602, 404, 208]}}, "conductivity_over_relaxation_time_1e18_per_ohm_m_s": {"300 K": [0.00086, 0.0086, 0.084, 0.7], "600 K": [0.00047, 0.0047, 0.046, 0.39], "900 K": [0.00033, 0.0033, 0.033, 0.28]}, "conductivity_over_relaxation_time_by_axis_1e18_per_ohm_m_s": {"best conducting": {"300 K": [0.0021, 0.021, 0.21, 1.8], "600 K": [0.0012, 0.012, 0.11, 0.96], "900 K": [0.0008, 0.008, 0.079, 0.66]}, "second": {"300 K": [0.00039, 0.0039, 0.038, 0.29], "600 K": [0.00021, 0.0021, 0.02, 0.17], "900 K": [0.00017, 0.0017, 0.016, 0.15]}, "third": {"300 K": [7.1e-05, 0.00071, 0.007, 0.06], "600 K": [4.5e-05, 0.00045, 0.0044, 0.039], "900 K": [3.5e-05, 0.00035, 0.0035, 0.032]}}, "fermi_level_below_the_valence_band_top_eV": {"300 K": [-0.19, -0.13, -0.07, 0.0], "600 K": [-0.41, -0.29, -0.17, -0.04], "900 K": [-0.63, -0.45, -0.27, -0.08]}, "conductivity_mass_in_electron_masses": {"300 K": [33, 33, 33, 40], "600 K": [60, 60, 61, 72], "900 K": [84, 84, 86, 100]}, "seebeck_mass_in_electron_masses": {"300 K": [6.3, 6.3, 6.1, 4.6], "600 K": [3.4, 3.4, 3.3, 2.5], "900 K": [2.8, 2.8, 2.7, 2.4]}, "highest_power_factor_over_relaxation_time_1e10_W_per_m_K2_s": {"300 K": 1.4, "600 K": 0.86, "900 K": 0.81}, "doping_at_that_power_factor_per_cm3": {"300 K": 4e+20, "600 K": 5e+20, "900 K": 7e+20}, "seebeck_coefficient_at_that_power_factor_microvolt_per_K": {"300 K": 206, "600 K": 203, "900 K": 204}, "gap_of_these_bands_eV": 4.33}, "structure": {"cell": {"a": 4.99, "b": 8.788, "c": 9.176, "alpha": 116.73, "beta": 97.67, "gamma": 93.47}, "sites": [["Zn", "1a", 0, 0, 0], ["H", "2i", 0.0239, 0.2919, 0.7872], ["H", "2i", 0.1002, 0.0764, 0.6997], ["H", "2i", 0.0939, 0.2974, 0.043], ["H", "2i", 0.3904, 0.7977, 0.1329], ["H", "2i", 0.3979, 0.9267, 0.3489], ["H", "2i", 0.4829, 0.0779, 0.1873], ["C", "2i", 0.0056, 0.1718, 0.7955], ["C", "2i", 0.1961, 0.6723, 0.7674], ["C", "2i", 0.2906, 0.8941, 0.2245], ["C", "2i", 0.3505, 0.583, 0.6289], ["C", "2i", 0.3704, 0.6362, 0.5087], ["C", "2i", 0.4835, 0.4443, 0.6169], ["O", "2i", 0.0459, 0.5819, 0.8042], ["O", "2i", 0.1554, 0.197, 0.9521], ["O", "2i", 0.2333, 0.8362, 0.8364], ["O", "2i", 0.2976, 0.0452, 0.2013], ["F", "2i", 0.2401, 0.7651, 0.5091], ["F", "2i", 0.4839, 0.3909, 0.7318]], "relaxed_in": "r²SCAN+rVV10", "starting_structure": "a measured one from the Crystallography Open Database"}, "ground_state": {"method": "r²SCAN+rVV10", "program": "dft", "energy_above_hull_meV_per_atom": 269, "magnetic_order": "none"}, "notes_on_the_results": {"notes": ["The holes are so heavy that they may hop rather than move in bands, which the calculation assumes.", "The bands are r²SCAN's, corrected by a fit to HSE06's own levels at 38 k-points. Near the edges the fit misses a point that is left out of it by about 4 meV, on average.", "The bands have a gap of 4.33 eV, against a gap of 3.43 eV in r²SCAN with spin–orbit coupling.", "Within 0.3 eV of their top, the valence bands have maxima at the zone-boundary point k = (0.5, 0.5, −0.5) (one valley). Here k is in the reciprocal axes of the conventional cell. Valleys with a barrier of under 15 meV between them count as one. Where two bands cross, the interpolation can make the crossing look like a valley.", "The sums count the calculated bands' states within 1.2 eV of the band edges, with BoltzTraP2's limit on the Fermi function's argument (fd._FD_XMAX) set to 60. For the second set, our script finds the mean squared velocity at each energy in bins of 0.005 meV, on up to eight randomly shifted k-meshes.", "BoltzTraP2 interpolated the bands from 868 k-points that symmetry leaves distinct, and misses further points near the edges by about 1 meV. The crystal's lattice planes lie up to 8.1 Å apart, so each k-point near a band edge was put on a line of 16 across the zone, at right angles to those planes. As a check, the sums were repeated with lines of half as many, and with a Fourier series that is smoother from one line to the next, each time with other random shifts. That changes the given tables of Seebeck coefficients and conductivities by 1% or less, with a coefficient's size taken as at least 86 μV/K and at most 500.", "The values without an axis are for grains of all orientations side by side. In so low a symmetry the axes are the conductivity's principal ones, which are found anew at each doping and temperature. It can conduct under 5% as well along the third as it does at best, so the coefficient there is of little use.", "The remaining notes are on the crystal's structure and ground state.", "Its volume ends 6% smaller than in the measured structure from which it began. The calculation leaves out thermal and zero-point expansion."]}, "run_times": {"this_property": ["r²SCAN single point, 2 runs (37 atoms): 7 s (36 k-points) and 16 s (112 k-points) on 16 vCPUs (AMD EPYC).", "r²SCAN single point with band energies, 2 runs (37 atoms, 36 k-points): 9 s (bands at 46 k-points) and 20 s (bands at 148 k-points) on 16 vCPUs (AMD EPYC).", "r²SCAN+SOC single point with band energies, 5 runs (37 atoms, 36 k-points): from 22 s (bands at 10 k-points) to 66 s (bands at 58 k-points) on 16 vCPUs (Intel Xeon), summing to 3.4 min.", "Gaussian-process model of a hybrid's correction to the bands, 3 runs: 1 s each on 4 vCPUs (Intel Xeon), summing to 3 s.", "HSE06+SOC single point with band energies, 2 runs (37 atoms, 12 k-points, light settings): 1.9 min (bands at 12 k-points) and 2.0 min (bands at 18 k-points) on 32 vCPUs (Intel Xeon).", "r²SCAN+SOC single point with band energies, 7 runs (37 atoms, 36 k-points, bands at 104 k-points): 68 s to 8.6 min each on 16 vCPUs (Intel Xeon), summing to 21 min.", "BoltzTraP2, band interpolation and Boltzmann transport, 3 runs (37 atoms, 6 bands): from 13 s (436 irreducible k-points) to 21 s (868 irreducible k-points) on 4 vCPUs (AMD EPYC), summing to 51 s.", "BoltzTraP2, band interpolation and search for valleys (37 atoms, 6 bands, 146 irreducible k-points): 3 s on 4 vCPUs (AMD EPYC).", "Together these used 8.8 vCPU-hours."]}}